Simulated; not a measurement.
{"formula": "ZnNi4O5", "space_group": "C2/m", "property": "surface energy and band edges", "of": {"face": "(3 1 -2)", "termination": "ZnNi4O5, with ZnNi4O5 at 2.10 Å beneath it as cut"}, "method": {"name": "r²SCAN+U (U = 2.4 eV on Ni) on a slab, with HSE06 for the band edges that are marked so", "program": "our DFT code", "known_error": "Magnets with a gap are untested, and on ten faces of other crystals ionisation energies were on average 0.8 eV too low in r²SCAN and 0.4 eV off in HSE06, and up to 1.7 and 1.1 too low. No slab in those tests had a U."}, "notes": ["The slab was started in the crystal's magnetic order, and no other was tried at the face.", "The band edges are the crystal's own, and leave out the face's states in the gap.", "The moments are sizes, for each element's outermost atoms, however deep those lie. Each is within a sphere whose radius is about 0.4 of its atom's shortest bond, so a change in that bond at the face changes the value by that alone.", "The cut breaks 18.1 Ni–O (2.09 to 2.10 Å) and 4.5 Zn–O (2.12 Å) bonds per nm², for the two new faces together.", "With a U, the d or f electrons at a face may have several states, and no other was sought.", "The slab is bare and stoichiometric. A learned potential (PET-OMat) chose its cut and starting positions, from which r²SCAN+U relaxed it, with its middle held. A reconstruction may have been missed.", "The remaining notes are on the crystal's structure and ground state.", "In our tests on oxides of divalent Mn or Ni, the gap in r²SCAN with a U was mostly too narrow, by up to 1.8 eV.", "r²SCAN+U can choose the wrong magnetic order, or give one to a crystal that really has none."], "values": {"surface_energy_J_per_m2": 1.07, "ionisation_energy_eV": 5.11, "electron_affinity_eV": 2.23, "ionisation_energy_hse06_eV": 5.65, "electron_affinity_hse06_eV": 1.74, "gap_at_face_eV": 2.55, "empty_surface_states_below_conduction_bottom_eV": 0.32, "tensile_surface_stress_averaged_over_directions_N_per_m": 3.7, "outer_atoms_move_out_from_slab_middle_A": {"O": -0.01, "Ni": -0.04, "Zn": -0.02}, "moment_within_spheres_of_topmost_atoms_μB": {"Ni": 1.65}, "their_moment_within_spheres_in_the_crystal_μB": {"Ni": 1.67}}, "structure": {"cell": {"a": 9.851, "b": 2.973, "c": 7.268, "beta": 119.47}, "sites": [["Zn", "2a", 0, 0, 0], ["Ni", "4i", 0.2002, 0, 0.799], ["Ni", "4i", 0.4003, 0, 0.5996], ["O", "2c", 0, 0, 0.5], ["O", "4i", 0.2009, 0, 0.3021], ["O", "4i", 0.3989, 0, 0.1023]], "relaxed_in": "r²SCAN+U (U = 2.4 eV on Ni)", "starting_structure": "a calculated one from the Materials Project", "slab": {"atoms": 160, "thickness_A": 16.8, "surface_cell": {"a": 6.64, "b": 13.29, "gamma": 90.0}}}, "ground_state": {"method": "r²SCAN+U", "program": "our DFT code", "energy_above_hull_meV_per_atom": 25, "magnetic_order": "antiferromagnetic"}, "repeats": [{"of": "a slab", "report": ["VASP gave no result for this slab. A run needed more time or memory than it was given."], "run_times": {"this_calculation": ["Our DFT code, r²SCAN+U single point (20 atoms, 60 k-points, spin-polarised): 20 s on 4 vCPUs (Intel Xeon)."]}}], "run_times": {"this_property": ["The learned potential PET-OMat, first guess at the structure, which DFT may not use (20 atoms): 9 s on 4 vCPUs (Intel Xeon).", "The learned potential PET-OMat, screening and relaxations of candidate slabs, 6 runs: from 8 s (at most 96 atoms) to 2.8 min (at most 96 atoms, 8 faces) on 16 vCPUs, summing to 6.2 min.", "Our DFT code, r²SCAN+U relaxation in a fixed cell, 6 runs (spin-polarised, cell with vacuum, 4 steps): from 2.1 min (100 atoms, 6 k-points) to 4.3 min (220 atoms, 4 k-points) on 16 vCPUs, summing to 16 min.", "Our DFT code, r²SCAN+U single point, 12 runs (spin-polarised): from 17 s (20 atoms, 84 k-points) to 3.6 min (220 atoms, 6 k-points, cell with vacuum) on 16 vCPUs, summing to 18 min.", "Our DFT code, r²SCAN+U single point with band energies, 3 runs (spin-polarised, cell with vacuum): from 12 min (160 atoms, 7 k-points, bands at 19 k-points) to 25 min (220 atoms, 6 k-points, bands at 14 k-points) on 16 vCPUs (Intel Xeon), summing to 58 min.", "Our DFT code, r²SCAN+U single point with band energies (20 atoms, 60 k-points, bands at 1 k-point, spin-polarised): 30 s on 4 vCPUs (Intel Xeon).", "Our DFT code, HSE06 single point with band energies (20 atoms, 60 k-points, bands at 5 k-points, spin-polarised): 85 s on 16 vCPUs (Intel Xeon).", "Our DFT code, HSE06 single point, 3 runs (spin-polarised, cell with vacuum): from 5.8 min (140 atoms, 2 k-points) to 29 min (100 atoms, 5 k-points) on 16 vCPUs, summing to 43 min.", "Together these used 38 vCPU-hours.", "These runs were for 3 cuts of its faces together."]}}